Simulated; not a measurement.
{"material": "A free film of β (C2/m) Ga2O3 with (001) faces, 6 layers of cations thick, in a 2×1 cell, at its crystal's own lattice, with 2 × (O replaced by NH) on each face of the cell", "series": ["A free film of β (C2/m) Ga2O3 with (001) faces, 6 layers of cations thick, in a 2×1 cell, at its crystal's own lattice, with both faces ended alike. What changes is the ending."], "method": "Plane-wave PAW DFT in VASP 6.6.1, with static nuclei and a 600 eV cutoff, on a neutral periodic film of Ga24O32N4H4 with 14 Å of vacuum and a dipole correction. It was cut from the crystal's r²SCAN+rVV10 structure (indexed on a cell of 12.246, 3.042 and 5.813 Å at 90.0°, 103.8° and 90.0°), with a face of 6.084 × 6.309 Å at 76.0°. Energies are on a 3×3 k-mesh. Levels are on a 3×4 one with Γ, which can miss a band's edge, and so are HSE06's energies, as differences from r²SCAN+rVV10's. One-shot HSE06 is HSE06's energy and levels on r²SCAN+rVV10's orbitals, without self-consistency. There is no vibrational energy, substrate or electrode. The learned potential PET-MAD, with an electrostatic term of ours, relaxed 696 arrangements of a face on 2 cuts of the crystal, with the inside held, and then 63 whole films. It also relaxed 3 starts made from the forms that like films take at another thickness or strain, in a smaller cell or in a like compound. With steps from PET-MAD, r²SCAN+rVV10 relaxed 9 structures, and this is the lowest that keeps the phase. The others ended +0.05, +1.02, +1.48, +1.95, +2.00, +2.03, +2.10 and +2.12 eV from it. No larger cell was searched, and no other phase unless this film or a like one fell into it. Its cations were cut only as they can be in the face's smallest cell. Every atom was free, with no symmetry. The other functionals' values are single points on that structure and on its crystal's. By our own marks, a film keeps its phase if at most a twentieth of its middle layers' bonds break, as few are new, and as vectors they lie within 0.35 Å of the crystal's on average. A bond that moves by over 1.2 Å counts as broken.", "known_errors": ["We have no measured energy for this sort of ending.", "The crystals' ionisation energies in HSE06, one-shot or self-consistent, against 9 from photoemission on oxides and GaN: 7% off on average (our mark is 10%), and 3 are too large in size; the changes between them are 71% off (mark 50%), and 24 of 27 go the right way. This missed our marks.", "A search with twice the effort, from another seed, found a lower form, by over 0.02 J/m², in 3 of 34 films with an ending or moved ions that keep their phase. The largest gain was 0.09 J/m², or 8% of their mean surface energy.", "The records give the forms so found, but a film with no such start may have missed as much.", "With hydrogen on the faces, the levels depend on which of several nearly tied arrangements is lowest. In 33 of our first 94 watered films with several forms, those within 0.1 eV of each other differed by over 0.5 eV in the vacuum's step, and by up to 1.9 eV, or 30% of an ionisation energy.", "In PBEsol, Quantum ESPRESSO's energies for each area differ from VASP's by 1.1% on average, in 82 of our bare films.", "On average over the 11 of our bare Ga2O3 films that had both, one-shot HSE06 differs from self-consistent HSE06 by 0.3% in the energy for each area, +0.09 eV (+1.2%) in the ionisation energy and +0.02 eV (+0.5%) in the gap."], "thickness_at_the_crystal's_density_nm": 1.69, "r²SCAN+rVV10_phase": "Of the 56 bonds that its middle has as cut, it has broken 0, and it has made 0 new. As vectors they lie 0.07 Å from the crystal's. The coordination there is 4.9. So it keeps its phase.", "energies": {"about": "The film's energy over that of its crystal and the gases, for the area of its two faces, so it's their mean. The cell takes up 4 NH3 and gives off 4 H2O, as free molecules at 0 K.", "surface_energy_J_per_m2": {"r²SCAN+rVV10": 1.685, "r²SCAN": 1.486, "PBEsol": 1.241, "LDA": 1.41, "one-shot HSE06": 1.247, "spread_as_percent_of_the_main_value": 26}, "the_compound's_usual_phase": "β (C2/m)", "the_film's_energy_over_that_phase's_crystal_and_the_gases_meV_per_cation": {"r²SCAN+rVV10": 326.5, "r²SCAN": 287.9, "PBEsol": 240.4, "LDA": 273.2, "one-shot HSE06": 241.7}, "coverage": "5.37 × (O replaced by NH) per nm²", "energy_of_the_change_from_the_bare_film_eV": {"for": "each (O replaced by NH)", "r²SCAN+rVV10": 0.107, "r²SCAN": 0.147, "PBEsol": 0.011, "LDA": -0.044, "one-shot HSE06": 0.092, "methods_agree_on_the_sign": "no"}}, "r²SCAN+rVV10_stress": {"about": "The film's stress beyond its crystal's, as the mean of its two faces. It's positive where a face would shrink, and x is along the cell's first axis.", "surface_stress_N_per_m": {"xx": -3.62, "yy": 1.88, "xy": 0.11}}, "levels_eV": {"the_top's_vacuum_over_the_bottom's": {"r²SCAN+rVV10": 0.01, "r²SCAN": 0.01, "PBEsol": 0.01, "LDA": 0.01}, "about_the_edges": "Against the vacuum beside each face. The film's own edges are its last filled and first empty levels, wherever in the film they lie. The crystal's edges are those of the bulk, placed by the mean potential at the middle layers' cations, so they leave out surface states and confinement.", "the_film's_own_edges": {"r²SCAN+rVV10": {"top": {"ionisation_energy": 5.92, "electron_affinity": 3.97}, "bottom": {"ionisation_energy": 5.91, "electron_affinity": 3.97}, "gap": 1.94}, "one-shot HSE06": {"top": {"ionisation_energy": 6.58, "electron_affinity": 3.66}, "bottom": {"ionisation_energy": 6.57, "electron_affinity": 3.65}, "gap": 2.93}}, "the_crystal's_edges": {"r²SCAN+rVV10": {"top": {"ionisation_energy": 7.12, "electron_affinity": 4.17}, "bottom": {"ionisation_energy": 7.11, "electron_affinity": 4.17}, "gap": 2.94}, "one-shot HSE06": {"top": {"ionisation_energy": 7.96, "electron_affinity": 3.84}, "bottom": {"ionisation_energy": 7.95, "electron_affinity": 3.83}, "gap": 4.12}}, "change_in_the_crystal's_ionisation_energy_from_the_bare_film_as_the_faces'_mean": {"r²SCAN+rVV10": -1.36, "one-shot HSE06": -1.36, "methods_agree_on_the_sign": "yes"}}, "r²SCAN+rVV10_structure": {"about": "Coordinations are Hoppe's effective ones, with their weighted bond lengths. An anion's charge is Bader's, with its hydrogens'. A face's anions are those down to 1.2 Å under its outer layer of cations.", "space_group_within_0.05_A": "P-1", "its_cut_leaves_two_like_faces": true, "the_crystal": {"coordination": 4.9, "bond_A": 1.931, "bader_charge_e": 1.95, "anions": ["8 O on 3 cations at 1.89 Å, -1.30 e", "4 O on 4 cations at 2.01 Å, -1.31 e"]}, "layers_of_cations_from_the_top": {"coordination": [3.9, 4.8, 4.9, 4.9, 4.8, 3.9], "bond_A": [1.887, 1.916, 1.93, 1.93, 1.916, 1.887], "bader_charge_e": [1.81, 1.96, 1.95, 1.95, 1.96, 1.81]}, "spacings_between_them_A": [2.911, 2.678, 2.925, 2.677, 2.91], "their_changes_from_the_crystal's_percent": [-0.7, -1.4, -0.2, -1.4, -0.7], "each_face's_anions_and_any_foreign_ones_inside": {"top": ["1 N on 3 cations at 1.86 Å, -1.57 e", "1 NH2 on 2 cations at 1.99 Å, -0.46 e", "1 O on 2 cations at 1.84 Å, -1.26 e", "3 O on 3 cations at 1.88 Å, -1.30 e"], "bottom": ["1 N on 3 cations at 1.86 Å, -1.57 e", "1 NH2 on 2 cations at 1.99 Å, -0.46 e", "1 O on 2 cations at 1.84 Å, -1.26 e", "3 O on 3 cations at 1.88 Å, -1.30 e"]}, "cell_A": [[6.084, 0.0, 0.0], [1.521, 6.123, 0.0], [0.0, 0.0, 31.5]], "fractional_positions": {"H": "0.8747 0.0550 0.7784; 0.1458 0.0641 0.7724; 0.6762 0.6492 0.2278; 0.9473 0.6582 0.2216", "N": "0.9955 0.0711 0.7569; 0.8396 0.6416 0.7391; 0.9830 0.0718 0.2610; 0.8267 0.6423 0.2431", "O": "0.4716 0.0723 0.7552; 0.3447 0.6319 0.7329; 0.6829 0.2792 0.6924; 0.1750 0.2874 0.6919; 0.5293 0.8802 0.6637; 0.0329 0.8781 0.6633; 0.3689 0.5287 0.6315; 0.8669 0.5300 0.6310; 0.7162 0.1367 0.6001; 0.2156 0.1373 0.5998; 0.5482 0.8057 0.5792; 0.0490 0.8051 0.5792; 0.3949 0.4188 0.5462; 0.8951 0.4186 0.5461; 0.7376 0.0483 0.5184; 0.2377 0.0483 0.5183; 0.5836 0.6646 0.4817; 0.0837 0.6645 0.4816; 0.9261 0.2942 0.4540; 0.4263 0.2939 0.4539; 0.7726 0.9077 0.4209; 0.2735 0.9071 0.4209; 0.6062 0.5755 0.4003; 0.1056 0.5762 0.4000; 0.9555 0.1830 0.3691; 0.4534 0.1842 0.3685; 0.7893 0.8350 0.3368; 0.2930 0.8329 0.3363; 0.6474 0.4261 0.3082; 0.1395 0.4342 0.3076; 0.4778 0.0817 0.2672; 0.3511 0.6414 0.2449", "Ga": "0.9126 0.3478 0.7256; 0.4189 0.3224 0.7242; 0.5553 0.8130 0.7240; 0.0455 0.7984 0.7216; 0.6585 0.3694 0.6370; 0.1569 0.3712 0.6363; 0.7888 0.8424 0.6265; 0.2916 0.8416 0.6261; 0.9741 0.1031 0.5549; 0.4737 0.1036 0.5549; 0.6033 0.5856 0.5381; 0.1031 0.5859 0.5380; 0.7181 0.1268 0.4621; 0.2179 0.1271 0.4620; 0.3477 0.6091 0.4452; 0.8473 0.6096 0.4451; 0.5306 0.8713 0.3740; 0.0334 0.8706 0.3736; 0.6654 0.3417 0.3638; 0.1638 0.3436 0.3630; 0.7771 0.9149 0.2784; 0.2674 0.9006 0.2761; 0.4036 0.3913 0.2758; 0.9098 0.3656 0.2745"}}, "notes_on_the_results": {"doubts": ["It lies on another cut of the crystal than the one that breaks the fewest bonds, on which it ended higher or left its phase. Like films may lie on either cut, and a difference between them can be mainly due to that."]}, "run_times": ["a crystal's r²SCAN+rVV10 relaxation in VASP, with steps from PET-MAD (10 atoms): 616 s on 16 vCPUs (AMD EPYC).", "a search of the faces with the learned potential PET-MAD, 7 runs (30 to 64 atoms): 89 to 187 s each on 16 vCPUs (AMD EPYC, Intel Xeon).", "a film's r²SCAN+rVV10 relaxation in VASP, with steps from PET-MAD, 4 runs (30 atoms): 316 to 774 s each on 16 vCPUs (AMD EPYC, Intel Xeon).", "a film's r²SCAN+rVV10 relaxation in VASP, with steps from PET-MAD, 10 runs (64 atoms): 460 to 2,111 s each on 32 vCPUs (AMD EPYC, Intel Xeon).", "relaxations with the learned potential PET-MAD, 6 runs (30 to 64 atoms): 16 to 31 s each on 8 vCPUs (AMD EPYC, Intel Xeon).", "a film's single points in VASP, in r²SCAN+rVV10, r²SCAN, PBEsol and the LDA, with Bader's charges by critic2 (64 atoms): 1,493 s on 32 vCPUs (Intel Xeon).", "a film's one-shot HSE06 single point in VASP, after one in r²SCAN+rVV10 (64 atoms): 1,088 s on 32 vCPUs (AMD EPYC).", "a crystal's single points in VASP, in r²SCAN+rVV10, r²SCAN, PBEsol and the LDA, with Bader's charges by critic2, 2 runs (10 to 20 atoms): 281 to 655 s each on 16 vCPUs (AMD EPYC, Intel Xeon).", "a crystal's one-shot HSE06 single point in VASP, after one in r²SCAN+rVV10, 3 runs (10 to 20 atoms): 401 to 800 s each on 16 vCPUs (AMD EPYC).", "a film's single points in VASP, in r²SCAN+rVV10, r²SCAN, PBEsol and the LDA, with Bader's charges by critic2 (30 atoms): 1,220 s on 16 vCPUs (Intel Xeon).", "a film's one-shot HSE06 single point in VASP, after one in r²SCAN+rVV10 (30 atoms): 635 s on 16 vCPUs (AMD EPYC).", "a crystal's single points in VASP, in r²SCAN+rVV10, r²SCAN, PBEsol and the LDA, with Bader's charges by critic2 (10 atoms): 252 s on 8 vCPUs (AMD EPYC).", "a molecule's r²SCAN+rVV10 relaxation in VASP, and its single points in the other functionals, 2 runs (3 to 4 atoms): 344 to 457 s each on 16 vCPUs (AMD EPYC, Intel Xeon)."]}